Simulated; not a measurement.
{"formula": "CaY2Ga6", "space_group": "P6/mmm", "property": "plasma frequency and Fermi velocity", "method": {"name": "r²SCAN", "program": "The DFT code and BoltzTraP2 26.3.1", "known_error": "In our tests on 28 metals, its plasma frequencies missed the measured ones by 13% in the median and were mostly too high, most of all in the magnets Fe and FeSn, at 1.7 and 2.6 times the measured."}, "notes": ["BoltzTraP2 interpolated the bands from 252 irreducible k-points. The sums over the Fermi surface are at 300 K, without spin–orbit coupling. The plasma frequency is Drude's, unscreened. All electrons are taken to have one mean free path λ, which isn't calculated. Correlations that make electrons heavier are left out."], "structure": {"cell": {"a": 7.262, "c": 4.217}, "sites": [["Ca", "1a", 0, 0, 0], ["Y", "2c", "1/3", "2/3", 0], ["Ga", "6k", 0.3348, 0, 0.5]], "relaxed_in": "r²SCAN", "starting_structure": "a calculated one from the Alexandria database"}, "values": {"plasma_frequency_eV": 3.85, "rms_fermi_velocity_1e5_m_per_s": 5.9, "resistivity_times_mean_free_path_1e-16_ohm_m2": 20.7, "lowest_plasma_frequency_eV": 3.83, "highest_plasma_frequency_eV": 3.89, "resistivity_times_mean_free_path_along_best_axis_1e-16_ohm_m2": 18.2, "resistivity_times_mean_free_path_along_worst_axis_1e-16_ohm_m2": 22.3}, "ground_state": {"method": "r²SCAN", "program": "dft", "energy_above_hull_meV_per_atom": 16, "magnetic_order": "none"}, "notes_on_the_results": {"notes": ["The plasma frequency is 3.83 eV in the ab plane and 3.89 along c, with a root mean square of 3.85. On their own k-mesh, these sums have 0.35 states per eV and atom at the Fermi level.", "The resistivity times λ is 22.3 × 10⁻¹⁶ Ω m² in the ab plane and 18.2 along c, with a harmonic mean of 20.7."]}, "run_times": {"this_property": ["r²SCAN single point with band energies (9 atoms, 360 k-points, bands at 48 k-points): 22 s on 4 vCPUs (AMD EPYC).", "r²SCAN single point with band energies, 4 runs (9 atoms, 360 k-points): from 10 s (bands at 108 k-points) to 14 s (bands at 320 k-points) on 16 vCPUs (AMD EPYC), summing to 47 s.", "BoltzTraP2, band interpolation and Boltzmann transport, 3 runs (9 atoms, 7 bands): from 7 s (48 irreducible k-points) to 8 s (252 irreducible k-points) on 4 vCPUs (AMD EPYC), summing to 22 s.", "Together these used 15 vCPU-minutes."]}}